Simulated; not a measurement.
{"formula": "HfZrO4", "space_group": "Cmmm", "property": "a dopant's or impurity's charge states, levels and formation energy", "of": {"defect": "interstitial Na"}, "series": ["Guests between the atoms in HfZrO4 (Cmmm)", "Na between the atoms in different crystals"], "results": {"r²SCAN": {"method": {"name": "r²SCAN supercell at one k-point, searched from several starting structures in PBEsol, corrected for its size, and set against HSE06's band edges, with the energies of the states that are stable or nearly so from a larger supercell of 144 atoms", "program": "VASP 6.6.1 for the supercells and the alignment of the band edges, and our DFT code for the host's permittivities, gap in HSE06 and competing phases, with our own scripts for the search, the relaxations and the size correction", "known_error": "As it's run here, against 10 measured levels of interstitials (all in Si or Ge), this method was 0.08 eV off on average, or 7% of the gap (18% at worst), where guessing mid-gap is 27% off. Any that it didn't find in the gap (2) count as at its edge. That passed our mark. The tests of the method as it's run here weren't blind: the calculation, and our rules for which values count, were refined after results on those cases had been seen, though nothing was fitted to them. Formation energies were checked only for 8 interstitial 3d metals in Si, and were 0.43 eV (16%) from measured ones on average, and mostly too low.", "formation_energies": "They are VASP's, all raised by 0.02 eV, which is our DFT code's difference from it on single points at a charge of +1, each with its own elements. That is because VASP's PAW files here are lighter."}, "values": {"host_band_gap_in_HSE06_eV": 5.3, "stable_charges": [1, 0], "further_charges_may_be_stable": true, "transition_levels": [{"charges": "+1/0", "rests_on": "the carrier's orbital in the distorted cell without it, which avoids self-interaction", "above_valence_band_eV": 4.73, "below_conduction_band_eV": 0.56, "kind": "electron localised at the defect"}], "formation_energy_with_fermi_level_at_valence_band_top_eV": {"+1": -2.31, "0": 2.42}, "formation_energy_with_fermi_level_in_mid_gap_eV": 0.33, "growth_for_these_energies": {"favours_the_defect": "most", "chemical_potentials_from_elements_at_0_K_eV": {"Na": -0.13}, "in_equilibrium_with": ["the phases into which the crystal would decompose, in its place", "solid Na₂HfO₃ (structure by analogy)", "solid ZrO (structure by analogy)", "solid ZrO₂ from the Materials Project", "solid HfO₂ from the Materials Project"]}, "unpaired_electrons": {"+1": 0, "0": 1}, "capture_of_a_carrier": {"charge_before": 0, "captures": "hole", "zero_phonon_line_eV": 4.73, "relaxation_energy_eV": 0.85, "mean_phonon_energy_meV": 76, "huang_rhys_factor": 11.2, "classical_barrier_to_nonradiative_capture_eV": 4.41, "emission_peak_if_radiative_eV": 3.88, "emission_width_at_300_K_eV": 0.63}}, "bader_charges": {"method": "Bader's partition of r²SCAN's density in our DFT code, on VASP's structures and spins, in units of e. They are usually much smaller than formal charges.", "by_the_cell's_charge": {"+1": {"guest": 0.82, "nearest_neighbours": [{"element": "O", "count": 6, "mean_charge": -1.39, "in_the_perfect_crystal": -1.36}]}, "−1": {"guest": 0.82, "nearest_neighbours": [{"element": "O", "count": 6, "mean_charge": -1.4, "in_the_perfect_crystal": -1.37}]}}}, "second_code": {"method": "Our DFT code repeated the stable states in r²SCAN as single points on VASP's structures and spins, with its own PAW files and its own energies of the elements. It then searched each for a lower electronic state, with the spin free and the atoms held. The structures, the band edges, any change in a larger supercell and any hydrogen-like estimate are taken from the first calculation, so those aren't checked. For a localised carrier only the closed shell at its structure was repeated, since its energy is taken from that.", "levels_above_valence_band": {"(+1/0)": {"VASP_eV": 4.73, "dft_eV": 4.78, "difference_as_percent_of_the_gap": 0.8}}, "formation_energy_from_the_elements_in_mid_gap": {"VASP_eV": 0.18, "dft_eV": 0.2, "difference_as_percent": 12.6}, "search_by_charge": {"+1": "It found no state more than 0.05 eV lower.", "−1": "It found no state more than 0.05 eV lower."}}}, "HSE06": {"method": {"name": "HSE06 supercell at one k-point, with the atoms relaxed from where r²SCAN left them after a search in PBEsol, and corrected for its size, with r²SCAN's changes of energy in a larger supercell of 144 atoms", "program": "Our DFT code, after the semilocal runs in VASP 6.6.1, with our own scripts for the search, the relaxations and the size correction", "known_error": "As it's run here, against 9 measured levels of interstitials (all in Si or Ge), this method was 0.13 eV off on average, or 12% of the gap (28% at worst), where guessing mid-gap is 26% off. Any that it didn't find in the gap (2) count as at its edge. That missed our pass mark, since it lacked over a fifth of the levels. It gave no value for 1 more. The tests of the method as it's run here weren't blind: the calculation, and our rules for which values count, were refined after results on those cases had been seen, though nothing was fitted to them."}, "values": {"host_band_gap_eV": 5.36, "stable_charges": null, "transition_levels": null}}, "DD-RSH-CAM": {"method": {"name": "DD-RSH-CAM supercell at one k-point, with the atoms relaxed from where r²SCAN left them after a search in PBEsol, and corrected for its size, with r²SCAN's changes of energy in a larger supercell of 144 atoms", "program": "Our DFT code, after the semilocal runs in VASP 6.6.1, with our own scripts for the search, the relaxations and the size correction", "known_error": "As it's run here, against 9 measured levels of interstitials (all in Si or Ge), this method was 0.23 eV off on average, or 20% of the gap (54% at worst), and mostly too high, where guessing mid-gap is 26% off. Any that it didn't find in the gap (2) count as at its edge. That missed our pass mark, since it lacked over a fifth of the levels. It gave no value for 1 more. The tests of the method as it's run here weren't blind: the calculation, and our rules for which values count, were refined after results on those cases had been seen, though nothing was fitted to them."}, "values": {"host_band_gap_eV": 6.52, "stable_charges": null, "transition_levels": null}}}, "agreement": "This defect has settled charges or levels only in r²SCAN, so no other functional confirms them.", "formation_energy_from_the_elements_in_mid_gap": {"about": "The guest comes from its element at 0 K, and any atom that it replaces returns to its own, so no compound limits their chemical potentials. The Fermi level is in the middle of HSE06's gap, and each method has its own lowest charge there. The elements have r²SCAN's structures and magnetic orders in each method, but for weak moments and moves worth under 0.05 eV, and any change that r²SCAN found in a larger supercell is added in each. Unless it's noted otherwise, the r²SCAN and rev-vdW-DF2 values are VASP's, shifted by our DFT code's difference from it on single points in r²SCAN. The HSE06 value comes from the same code and supercells as its levels, with no dispersion forces. The rev-vdW-DF2 value comes from single points in VASP on r²SCAN's structures and spins, at each charge within 0.5 eV of the lowest in r²SCAN. HSE06's and rev-vdW-DF2's formation energies haven't been checked against measurements.", "r²SCAN": {"program": "VASP, shifted towards our DFT code", "charge": 1, "energy_eV": 0.2}, "HSE06": {"no_value": "It isn't settled in this method."}, "rev-vdW-DF2": {"program": "VASP, shifted towards our DFT code", "charge": 1, "energy_eV": 0.39}, "agreement": {"on_the_sign": "they agree", "spread_eV": 0.19, "spread_as_percent_of_the_mean_size": 64}}, "explaining_quantities": {"about": "These are for the first supercell, and the charges that came out stable, except those whose energy is only an estimate. Each functional relaxes from the last one's structure, and stops once it's predicted to gain under 8 meV more (16 in r²SCAN, after its first step), so distances may be a few hundredths of an Å off its own minimum, or still the last one's. One k-point can split bonds that should be equal, by as much as 6% for a soft centre in a narrow gap, and so a splitting of that size doesn't show a real distortion. A guest's move off its site may be false too. Orbitals are Kohn–Sham ones at the supercell's one k-point, which misses the band edges, and count from that functional's own valence-band top with no correction for the cell's charge, so they aren't transition levels. The nearest atoms needn't all be bonded.", "host_band_edges_on_r²SCAN's_structure_with_the_mean_potentials_aligned": {"r²SCAN": {"valence_band_top_eV": 0.0, "conduction_band_bottom_eV": 4.17}, "HSE06": {"valence_band_top_eV": -0.7, "conduction_band_bottom_eV": 4.59}}, "host_static_permittivity_in_r²SCAN_principal_values": [27.3, 30.3, 32.2], "r²SCAN": {"moments_and_shares": "within VASP's atomic spheres", "by_charge": {"+1": {"no_atom_moved_in_this_functional": true, "nearest_atoms_Å": {"O": [2.03, 2.03, 2.26, 2.26, 2.26, 2.27]}, "largest_move_of_a_host_atom_Å": 0.3, "the_cell's_moment_μB": 0, "highest_filled_orbital": {"eV": -0.18, "percent_on_the_guest": 0}, "lowest_empty_orbital": {"eV": 4.27, "percent_on_the_guest": 0}}, "0": {"nearest_atoms_Å": {"O": [2.04, 2.05, 2.26, 2.26, 2.28, 2.28]}, "largest_move_of_a_host_atom_Å": 0.29, "percent_of_the_trapped_carrier_on_the_guest": 0}, "-1": {"is_settled": false, "nearest_atoms_Å": {"O": [2.05, 2.05, 2.2, 2.24, 2.28, 2.32]}, "largest_move_of_a_host_atom_Å": 0.48, "the_cell's_moment_μB": 0, "highest_filled_orbital": {"eV": 3.25, "percent_on_the_guest": 0}, "lowest_empty_orbital": {"eV": 4.23, "percent_on_the_guest": 0}}}}, "HSE06": {"moments_and_shares": "Hirshfeld's and Voronoi's, in our DFT code", "by_charge": {"+1": {"is_settled": false, "nearest_atoms_Å": {"O": [2.03, 2.03, 2.27, 2.27, 2.27, 2.28]}, "largest_move_of_a_host_atom_Å": 0.28, "the_cell's_moment_μB": 0, "highest_filled_orbital": {"eV": -0.18, "percent_on_the_guest": 0}, "lowest_empty_orbital": {"eV": 5.46, "percent_on_the_guest": 1}}, "-1": {"is_settled": false, "nearest_atoms_Å": {"O": [2.04, 2.05, 2.21, 2.23, 2.3, 2.33]}, "largest_move_of_a_host_atom_Å": 0.49, "the_cell's_moment_μB": 0, "highest_filled_orbital": {"eV": 3.83, "percent_on_the_guest": 0}, "lowest_empty_orbital": {"eV": 5.4, "percent_on_the_guest": 0}}}}, "DD-RSH-CAM": {"moments_and_shares": "Hirshfeld's and Voronoi's, in our DFT code", "by_charge": {"+1": {"is_settled": false, "nearest_atoms_Å": {"O": [2.02, 2.02, 2.28, 2.28, 2.28, 2.28]}, "largest_move_of_a_host_atom_Å": 0.27, "the_cell's_moment_μB": 0, "highest_filled_orbital": {"eV": -0.2, "percent_on_the_guest": 0}, "lowest_empty_orbital": {"eV": 6.61, "percent_on_the_guest": 1}}, "-1": {"is_settled": false, "nearest_atoms_Å": {"O": [2.02, 2.03, 2.21, 2.23, 2.3, 2.33]}, "largest_move_of_a_host_atom_Å": 0.48, "the_cell's_moment_μB": 0, "highest_filled_orbital": {"eV": 4.27, "percent_on_the_guest": 0}, "lowest_empty_orbital": {"eV": 6.57, "percent_on_the_guest": 0}}}}}, "structure": {"host": {"relaxed_in": "r²SCAN", "relaxed_by": "our DFT code", "cell": {"a": 6.855, "b": 6.871, "c": 3.238}, "sites": [["Hf", "2a", 0, 0, 0], ["Zr", "2c", 0.5, 0, 0.5], ["O", "4g", 0.3043, 0, 0], ["O", "4j", 0, 0.1935, 0.5]], "starting_structure": "a calculated one from the Materials Project"}, "defect_in_r²SCAN": {"supercell_vectors_Å": [[6.855, -6.871, 0.0], [-6.855, -6.871, 0.0], [0.0, 0.0, -9.715]], "the_16_nearest_atoms_from_the_guest_by_charge_Å": {"+1": [["O", -1.99, 0.42, 0.0], ["O", 1.99, -0.43, 0.0], ["O", 0.39, 1.65, 1.5], ["O", 0.39, 1.65, -1.5], ["O", -0.38, -1.65, 1.5], ["O", -0.38, -1.65, -1.5], ["Zr", -1.98, -1.83, 0.0], ["Zr", 1.99, 1.83, 0.0], ["Hf", -1.76, 1.78, 1.63], ["Hf", -1.76, 1.77, -1.63], ["Hf", 1.76, -1.78, 1.63], ["Hf", 1.76, -1.78, -1.63], ["O", -1.73, 3.06, 0.0], ["O", 1.73, -3.06, 0.0], ["O", -1.7, 0.4, 3.21], ["O", 1.71, -0.41, 3.21]], "0": [["O", 2.0, -0.39, 0.0], ["O", -1.99, 0.47, 0.0], ["O", -0.33, -1.61, 1.56], ["O", -0.33, -1.61, -1.55], ["O", 0.38, 1.67, 1.51], ["O", 0.38, 1.66, -1.51], ["Zr", -1.97, -1.77, 0.0], ["Zr", 1.97, 1.85, 0.0], ["Hf", 1.76, -1.75, 1.64], ["Hf", 1.76, -1.75, -1.64], ["Hf", -1.76, 1.81, 1.63], ["Hf", -1.76, 1.81, -1.63], ["O", 1.73, -3.03, 0.0], ["O", -1.73, 3.09, 0.0], ["O", -1.71, 0.45, 3.21], ["O", -1.71, 0.45, -3.21]], "-1, not settled": [["O", 0.47, -1.99, 0.03], ["O", -0.29, 2.03, 0.03], ["O", -1.56, -0.32, -1.52], ["O", -1.55, -0.33, 1.58], ["O", 1.66, 0.42, -1.51], ["O", 1.65, 0.42, 1.57], ["Hf", 1.87, 1.94, 0.04], ["Hf", -1.66, -2.13, 0.04], ["Zr", -1.68, 1.85, -1.61], ["Zr", -1.67, 1.84, 1.68], ["Zr", 1.89, -1.74, -1.6], ["Zr", 1.87, -1.73, 1.67], ["O", -2.95, 1.79, 0.04], ["O", 3.17, -1.66, 0.04], ["O", 0.49, -1.66, -3.18], ["O", -0.27, 1.82, -3.18]]}}}, "notes": {"on all the methods": ["Charges from +1 to −1 were calculated, in a supercell of 72 atoms whose images lie 9.7 Å apart. There, at one mean-value k-point, away from Γ, VASP relaxed 35 defect structures with PBEsol, and then, with r²SCAN, the best at each charge that the defect held. A relaxation stops, often at its first step in the second functional, once it is predicted to gain under 4 meV more in the first or 8 meV in the second (16 after its first step), and that gain is counted. One that runs out of steps may have up to 50 meV left. The size correction (after Kumagai and Oba) uses a static permittivity of 27 to 32 by axis. Of the structures in PBEsol, 16 began from random places, at charges of +1 and −1, and nine of these came to no usable end. Where PBEsol left other forms near the best there, the lowest few were relaxed in r²SCAN too. Last, three in PBEsol began from the best structure of a nearby charge. That stage, with its finds carried to nearby charges, lowered the first supercell's own state by 0.28 eV at −1.", "At a charge of −1 the defect has more electrons than its kind usually holds. The extra electrons may be trapped on the host's atoms beside it, and no run shows whether they would be lower if trapped far away.", "Only its likeliest places and some random ones were calculated, so a lower one may have been missed.", "A guest that takes a host atom's site, and leaves that atom between the others, can count as this defect too, but the search often misses such forms. The values aren't compared with those of the two as separate defects, which may cost less.", "Only the nearest neighbours are listed, so longer bonds may be left out.", "Every value leaves out spin–orbit coupling, which in r²SCAN hardly changes the host's gap.", "The host was relaxed with its symmetry kept. On a coarser k-mesh that both codes took, VASP's gap with the supercell's PAW files differs from our DFT code's in HSE06 by −0.014 eV (−0.3%), and in DD-RSH-CAM by −0.007 eV (−0.1%).", "DD-RSH-CAM's share of exact exchange comes from the electronic permittivity in r²SCAN, and wasn't made self-consistent. Fitted to the screening in the random-phase approximation on r²SCAN's bands, its inverse range is 1.44 Å⁻¹.", "The search can still miss a lower structure. In 91 settled defects of a random sample, twelve further random starting structures at each charge that they held lowered the least energy at some Fermi level by over 0.1 eV in 11, in r²SCAN's first supercell. The median of those falls was 0.4 eV (17% of the gap), and the largest 1.9 eV. Counting unstable charges too, 27 of 424 states fell by over 0.1 eV. This record's values include no such further random structures.", "At a charge of −1, the stage with random starts replaced the search's earlier state, for a gain of under 0.5 eV. That earlier state didn't go on to any larger supercell or hybrid, where it could be the lower. ", "To scale any error here, 0.1 eV is 1.9% of this crystal's gap in HSE06. The tests and other runs of ours that the methods' notes cite mostly used earlier builds of the programs."], "on r²SCAN": ["Aligned by the mean electrostatic potential, HSE06's valence-band top lies 0.70 eV below r²SCAN's, and its conduction-band bottom 0.42 eV above r²SCAN's, whose gap is 4.17 eV with the supercell's settings. Unless it is said below, a deep level stays put while those edges move, so its depth changes by that edge's shift.", "With r²SCAN, VASP also relaxed the states that are stable or nearly so in a larger supercell, of 144 atoms whose images lie 13.7 Å apart, and corrected them likewise. That changed their energies by +0.01 eV at +1, −0.02 eV at 0 with the electron trapped and −0.06 eV at −1. The results include those changes, while the structures and the relaxation that follows a capture are the first cell's. Any other charge takes the change of the nearest one that was repeated without a trapped carrier. Counting from the valence-band top, the first cell alone gave (+1/0) at 4.76 eV; (0/−1) unsettled at 5.03 eV.", "At the level (+1/0) the electron is localised on a single Zr (one with 6 O neighbours). Its energy is taken from the orbital that it fills, in the distorted cell with that orbital empty, since r²SCAN would spread it out, and moves with the conduction-band bottom from r²SCAN to HSE06.", "At a charge of +1, it has 6 O at 2.03 to 2.27 Å. At a charge of −1, it has 6 O at 2.05 to 2.32 Å. At a charge of 0 the defect has the localised electron. 59% of its orbital is on one Zr, with 17% in all on two more Zr nearby. The first Zr's 6 bonds to O, of 2.04 to 2.25 Å, change by between −0.01 and +0.10 Å.", "These energies put the crystal 53 meV per atom above its competing phases of other formulas, so it is taken as level with them, which narrows the chemical potentials' range or fixes them. From its element at 0 K, whatever else that would form, it costs 0.13 eV less.", "At a charge of 0 the defect can capture a hole from the valence-band top, which frees 4.73 eV. The atoms then move, by 1.3 amu^½ Å in mass-weighted distance, and give 0.85 eV to phonons, so the emission peaks at 3.88 eV. Of that relaxation, 0.34 eV is the correction for the cell's size, mostly for the ions' polarisation beyond it. The motion and its forces are only those within the cell. By the forces that set off that motion, the phonons' mean energy is 76 meV, and so the Huang–Rhys factor is 11. That makes the band 0.60 eV wide at half its height in the cold, and 0.63 eV at 300 K. The two states' parabolas cross 4.4 eV up, which is the classical barrier to capture without light. Any error in HSE06's gap passes into these energies. Stiff modes rule the phonons' mean energy, so the Huang–Rhys factor is a lower bound. The hole is taken from its band's edge, though by this method it first traps itself in this crystal, by 0.34 eV, which would lower the zero-phonon line by as much. In our tests of an earlier version of this method in GaN, emission peaks were 0.15 to 0.9 eV too low, or 4 to 26% of its gap.", "A charge more negative than 0 would be unusual for this defect, and isn't counted. By this method an electron also traps itself in the perfect crystal, by 0.37 eV, so no more than the rest of its depth binds it to the defect. Whether a charge more negative than 0 is stable isn't known, since that turns on an energy that this method can't give.", "These numbers aren't settled, and are only for information. With the Fermi level at the valence-band top, the formation energy came out at 7.41 eV at a charge of −1. Counted from the valence-band top, the runs put the level (0/−1) at 4.99 eV.", "O₂ is taken as no richer than at 1000 K and 1 bar, and all else is at 0 K. With the Fermi level less than 2.31 eV above the valence-band top its energy is below zero, so it would form until it had pushed the Fermi level back. No growth is in equilibrium with so unstable a crystal. ", "HSE06 often makes so wide a gap too narrow, by a few tenths of an eV or, in the widest, by over 2 eV, so levels may lie further from one edge or both than is given, and one just inside the true gap may be missed. The edges' error also passes into the formation energies of charged states, and of those with a shallow or localised carrier.", "The chemical potentials rest on energies at 0 K in r²SCAN, by our DFT code, of the elements, the host and any competing phases, each relaxed within its symmetry and searched for lower magnetic states in small cells. Those phases were picked from lists of known and predicted crystals by earlier calculations and learned potentials' estimates, so one may have been missed. Unmeasured cells that seem to be only the host with a little of the guest weren't counted.", "The potentials depend on a compound of which our lists have no measured structure. If it isn't really so stable, the defect would usually cost less.", "Between the charges +1 and −1 this Na's Bader charge changes by only 0.01 e, so the carriers that make that difference probably lie mostly on the host's atoms."], "on HSE06": ["Our DFT code then relaxed the perfect cell and four of the defect's structures in HSE06, on the same lattice. The perfect cell's atoms moved by up to 0.01 Å, which gained 0.09 eV, and the defect's structures were given the same moves beforehand. The valence-band top and the gap of 5.36 eV are HSE06's by our DFT code for the crystal's own cell, whose atoms were relaxed likewise, but on a k-mesh and with its symmetry kept. That widened the gap by 0.06 eV.", "The study in r²SCAN has these doubts. A charge more negative than 0 would be unusual for this defect, and isn't counted. By this method an electron also traps itself in the perfect crystal, by 0.37 eV, so no more than the rest of its depth binds it to the defect. Whether a charge more negative than 0 is stable isn't known, since that turns on an energy that this method can't give. The hybrid started only from its structures, so a level beside a charge of −1 isn't settled here either.", "At each structure's end our DFT code searched for a lower electronic state, with the net spin free. The atoms were held in that search, so it can miss a state that is lower only once they have moved. For the states that count it found none more than 0.03 eV lower.", "With r²SCAN, VASP also relaxed the states that are stable or nearly so in a larger supercell, of 144 atoms whose images lie 13.7 Å apart, and corrected them likewise. That changed their energies by +0.01 eV at +1, −0.02 eV at 0 and −0.06 eV at −1. HSE06 wasn't run in that cell, and its energies at those charges are given the same changes. Any other charge takes the change of the nearest one that was repeated without a trapped carrier. Where its own electron is spread and not trapped, that state takes the change of the one without it.", "As the Fermi level rises through the gap, the defect's charge seems to go from +1 to −1. (+1/−1) isn't settled, and came out 5.01 eV above the valence-band top and 0.35 eV below the conduction-band bottom. It takes more than one electron at once, but there the charge 0 lies 0.09 eV higher, so near that a negative U isn't shown.", "Counting from the valence-band top, the study from r²SCAN's energies, in HSE06's gap of 5.30 eV on r²SCAN's structure, has (+1/0) at 4.73 eV; (0/−1) unsettled at 4.99 eV. That study's energy at a charge of 0 isn't plain r²SCAN's, whose self-interaction tends to spread a carrier. The trapped electron's energy is taken from its orbital, as calculated in the same structure without that carrier. Not all of that study's levels are settled.", "At a charge of +1, it has 6 O at 2.03 to 2.28 Å. At a charge of −1, it has 6 O at 2.04 to 2.33 Å.", "The defect's own relaxation in HSE06 gained 0.01 eV at +1, 0.01 eV at 0 and 0.01 eV at −1. With self-interaction taken out, the study in r²SCAN traps an electron 0.56 eV from the conduction-band bottom, at a charge of 0. Methods can differ by half an eV or more on such a carrier, even on one structure.", "The following capture's numbers are only for information, and aren't settled, since one of its two states isn't counted as stable. At a charge of −1 the defect can capture a hole from the valence-band top, which frees 4.92 eV. The atoms then rearrange, by 12.7 amu^½ Å in mass-weighted distance, and give 1.16 eV to phonons, so the emission peaks at 3.76 eV. Of that relaxation, 0.23 eV is the correction for the cell's size, mostly for the ions' polarisation beyond it. The motion and its forces are only those within the cell. An atom moves by 1.5 Å or more, even to the nearest copy of the final structure. By the forces that set off that motion, the phonons' mean energy is 55 meV, and so the Huang–Rhys factor is 21. That makes the band 0.59 eV wide at half its height in the cold, and 0.67 eV at 300 K. The two states' parabolas cross 3.0 eV up, which is the classical barrier to capture without light. Any error in HSE06's gap passes into these energies. This capture is at the level (0/−1), 4.92 eV above the valence-band top and 0.43 eV below the conduction-band bottom. That isn't among the levels above, since the state at a charge of 0 misses being stable by 0.09 eV where it comes nearest. In that state, with one unpaired electron and 51% of the atoms' spin on one Zr, it has 6 O at 2.04 to 2.29 Å.", "HSE06 often makes so wide a gap too narrow, by a few tenths of an eV or, in the widest, by over 2 eV, so levels may lie further from one edge or both than is given, and one just inside the true gap may be missed."], "on DD-RSH-CAM": ["Our DFT code then relaxed the perfect cell and four of the defect's structures in DD-RSH-CAM, on the same lattice. The perfect cell's atoms moved by up to 0.02 Å, which gained 0.13 eV, and the defect's structures were given the same moves beforehand. The valence-band top and the gap of 6.52 eV are DD-RSH-CAM's by our DFT code for the crystal's own cell, whose atoms were relaxed likewise, but on a k-mesh and with its symmetry kept. That widened the gap by 0.09 eV. DD-RSH-CAM's share of exact exchange falls from 100% at short range to 22% at long range, which is the inverse of the crystal's electronic permittivity, and is half way between at 0.3 Å. Where a band edge is made of d levels whose shell isn't full, DD-RSH-CAM's gap can be far too wide: by 1 to 3 eV in the monoxides from MnO to NiO (Liu et al., 2020, J. Phys.: Condens. Matter 32, 015502). In our tests it is 0.7 eV too wide in TiO₂, whose shell is empty, and in LiCoO₂, whose cobalt has no moment, it is 6.5 eV where HSE06 gives 4.2.", "The study in r²SCAN has these doubts. A charge more negative than 0 would be unusual for this defect, and isn't counted. By this method an electron also traps itself in the perfect crystal, by 0.37 eV, so no more than the rest of its depth binds it to the defect. Whether a charge more negative than 0 is stable isn't known, since that turns on an energy that this method can't give. The hybrid started only from its structures, so a level beside a charge of −1 isn't settled here either.", "At each structure's end our DFT code searched for a lower electronic state, with the net spin free. The atoms were held in that search, so it can miss a state that is lower only once they have moved. For the states that count it found none more than 0.03 eV lower.", "With r²SCAN, VASP also relaxed the states that are stable or nearly so in a larger supercell, of 144 atoms whose images lie 13.7 Å apart, and corrected them likewise. That changed their energies by +0.01 eV at +1, −0.02 eV at 0 and −0.06 eV at −1. DD-RSH-CAM wasn't run in that cell, and its energies at those charges are given the same changes. Any other charge takes the change of the nearest one that was repeated without a trapped carrier. Where its own electron is spread and not trapped, that state takes the change of the one without it.", "As the Fermi level rises through the gap, the defect's charge seems to go from +1 to −1. (+1/−1) isn't settled, and came out 5.84 eV above the valence-band top and 0.68 eV below the conduction-band bottom. It takes more than one electron at once, but there the charge 0 lies 0.03 eV higher, so near that a negative U isn't shown.", "Counting from the valence-band top, the study from r²SCAN's energies, in HSE06's gap of 5.3 eV, has (+1/0) at 4.73 eV; (0/−1) unsettled at 4.99 eV. That puts (+1/0) 0.56 eV below HSE06's conduction-band bottom. That study's energy at a charge of 0 isn't plain r²SCAN's, whose self-interaction tends to spread a carrier. The trapped electron's energy is taken from its orbital, as calculated in the same structure without that carrier. Not all of that study's levels are settled.", "At a charge of +1, it has 6 O at 2.02 to 2.28 Å. At a charge of −1, it has 6 O at 2.02 to 2.33 Å.", "The defect's own relaxation in DD-RSH-CAM gained 0.03 eV at +1, 0.04 eV at 0 and 0.03 eV at −1. With self-interaction taken out, the study in r²SCAN traps an electron 0.56 eV from the conduction-band bottom, at a charge of 0. Methods can differ by half an eV or more on such a carrier, even on one structure.", "The following capture's numbers are only for information, and aren't settled, since one of its two states isn't counted as stable. At a charge of −1 the defect can capture a hole from the valence-band top, which frees 5.82 eV. The atoms then rearrange, by 12.4 amu^½ Å in mass-weighted distance, and give 1.30 eV to phonons, so the emission peaks at 4.52 eV. Of that relaxation, 0.23 eV is the correction for the cell's size, mostly for the ions' polarisation beyond it. The motion and its forces are only those within the cell. An atom moves by 1.5 Å or more, even to the nearest copy of the final structure. By the forces that set off that motion, the phonons' mean energy is 56 meV, and so the Huang–Rhys factor is 23. That makes the band 0.63 eV wide at half its height in the cold, and 0.71 eV at 300 K. The two states' parabolas cross 3.9 eV up, which is the classical barrier to capture without light. Any error in DD-RSH-CAM's gap passes into these energies. This capture is at the level (0/−1), 5.82 eV above the valence-band top and 0.70 eV below the conduction-band bottom. That isn't among the levels above, since the state at a charge of 0 misses being stable by 0.03 eV where it comes nearest. In that state, with one unpaired electron and 59% of the atoms' spin on one Zr, it has 6 O at 2.02 to 2.30 Å."]}, "run_times": ["HSE06 single point, with a search for lower states, in our DFT code, 2 runs (72 to 73 atoms): 650 to 1,085 s each on 8 vCPUs (Intel Xeon).", "HSE06 relaxation, with a search for lower states, in our DFT code, 6 runs (72 to 73 atoms): 521 to 2,445 s each on 8 vCPUs (AMD EPYC, Intel Xeon).", "HSE06 band edges of the host in our DFT code (6 atoms): 9 s on 16 vCPUs (AMD EPYC).", "HSE06 relaxation of the host's own cell in our DFT code (6 atoms): 38 s on 8 vCPUs (Intel Xeon).", "HSE06 band edges of the host in our DFT code (6 atoms): 15 s on 8 vCPUs (AMD EPYC).", "DD-RSH-CAM single point, with a search for lower states, in our DFT code, 2 runs (72 to 73 atoms): 1,540 to 2,341 s each on 8 vCPUs (Intel Xeon).", "DD-RSH-CAM relaxation, with a search for lower states, in our DFT code, 6 runs (72 to 73 atoms): 742 to 3,022 s each on 8 vCPUs (AMD EPYC, Intel Xeon).", "DD-RSH-CAM band edges of the host in our DFT code (6 atoms): 15 s on 16 vCPUs (AMD EPYC).", "DD-RSH-CAM relaxation of the host's own cell in our DFT code (6 atoms): 37 s on 8 vCPUs (AMD EPYC).", "DD-RSH-CAM band edges of the host in our DFT code (6 atoms): 45 s on 8 vCPUs (Intel Xeon).", "HSE06 single point of a reference in our DFT code (1 atoms): 18 s on 8 vCPUs (AMD EPYC).", "r²SCAN single point, with a search for lower states, in our DFT code, 4 runs (72 to 73 atoms): 43 to 114 s each on 8 vCPUs (AMD EPYC).", "r²SCAN single point of a reference in our DFT code (1 atoms): 4 s on 8 vCPUs (AMD EPYC)."]}